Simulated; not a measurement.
{"material": "amorphous SiO₂/largely crystalline HfO₂ with an oxide layer of 50% Li and 50% Lu", "family": "dipole layers between amorphous silica and largely crystalline hafnia", "design": {"dopant": "Li", "codopant": "Lu", "share": 50}, "added_cations_1e14_per_cm2": {"Li": 3.63, "Lu": 3.63}, "method": "Learned potentials made this structure. NEP89 quenched the two films, and PET-MAD relaxed them, and then, with every mass set to 25 u, melted the middle of the stack at 5000 K, held it at 3200 K for 4.5 ps, cooled it to 1400 K in 9 ps and then to 100 K, and relaxed it. r²SCAN at 500 eV (PAW, Γ point, dipole correction) then relaxed it for up to 12 steps, towards 0.12 eV/Å. Atoms tagged 0 stayed where the potentials put them, and those tagged 2 moved as one body. The undoped stacks' and crystalline oxides' values were calculated beforehand in the DFT code, with the same PAW files. A threshold shift is the vacuum step of a blank, which is the same stack with a layer of HfO₂, less this stack's.", "check_against_measurements": "This method missed its check: for six elements, differences between mean shifts were 0.32 V off, where 0.25 was allowed and predicting no change gives 0.44. That supports a large change's direction, and not its size. The other quantities are unchecked. No measured shift was compared for Li. No measured shift was compared for Lu.", "limits": "There is no silicon channel, gate metal or fixed charge, and the layer was put at the interface by hand. The potentials have no explicit long-range electrostatics. PET-MAD's energies favour large dipoles more than r²SCAN's do, so it probably exaggerates differences between layers. The slab's free faces can set its gap. The melt's height is fixed by an assumed volume for each oxide, which the added thickness mostly repeats.", "note": "This is one small glass. Its step scatters from glass to glass by 0.6 to 1.2 V, depending on the layer, so only the mean of many is a prediction. A state's shares are as the DFT code divides it among the atoms, and another division would give other shares.", "zero_of_the_shifts": "The blank only adds HfO₂ to HfO₂, which should shift nothing, yet its vacuum step lies 0.26 ± 0.05 V from that of the stack with no layer, for an unknown cause. So the zero of these shifts is unsure by about that much, and those from the blank were mostly more negative than the measured ones.", "threshold_shift_of_all_cells_V": {"mean": -0.632, "standard_error": 0.084, "cells": 128, "mean_from_the_stack_with_no_layer": -0.367}, "r2SCAN": {"vacuum_step_hafnia_less_silica_eV": -0.241, "slab_gap_eV": 3.791, "highest_filled_state_shares": {"O": 0.95, "Si": 0.0, "Hf": 0.04, "Lu": 0.01, "Li": 0.0}, "lowest_empty_state_shares": {"O": 0.39, "Si": 0.0, "Hf": 0.6, "Lu": 0.0, "Li": 0.0}, "threshold_shift_V": -1.419, "largest_force_left_eV_per_angstrom": 0.11, "dopants": {"Li": {"effective_coordination_number": 3.71, "oxygen_bond_angstrom": 2.002, "share_of_its_oxygens_on_Si": 0.56, "share_of_its_oxygens_on_Hf": 0.5}, "Lu": {"effective_coordination_number": 4.47, "oxygen_bond_angstrom": 2.164, "share_of_its_oxygens_on_Si": 0.43, "share_of_its_oxygens_on_Hf": 0.5}}, "Si_O_Si_bridges": 40, "oxygens_on_one_Si": 16, "O_O_bonds": 0}, "structure_from_the_learned_potentials": {"cell_angstrom": [10.5, 10.5, 28.0], "elements": "O O O O O O Si O O O O Si O Si O O O O O O Si Si O O O Si O O Si Si O O Si O O O Si Si O O O Si O Si O Si O O O O O Si Si Si O O Si Si O Si O Si O Si O O O Si O O O Si O Hf Hf O O Hf O Hf Hf O O Hf O O Hf O O O O O Hf Hf Hf O O O O O O Hf O Hf O O O Hf O Hf O Hf Hf Hf O O Hf O O O O O O Hf O O O O O O O O Hf O O O Hf Hf O O Hf Hf O O O Lu Li O Li O O O Li O O Li O Lu Lu Lu", "tags": "0111001010010010101010111001010000101100101101000110011100100100110111011222112211222222211111112221222212221112211111212111122211211221212221111111111111111111", "positions_angstrom": [[5.513, 0.102, 5.445], [9.708, 0.587, 9.716], [4.724, 0.415, 16.705], [6.526, 6.993, 10.022], [1.048, 9.253, 6.209], [4.401, 6.578, 8.333], [4.354, 3.577, 9.533], [0.268, 1.223, 5.404], [4.183, 0.384, 11.814], [9.171, 1.807, 7.39], [7.974, 6.078, 5.276], [2.866, 1.325, 12.145], [6.774, 4.021, 6.254], [9.333, 6.546, 8.017], [4.512, 2.076, 10.092], [2.059, 8.61, 8.522], [8.284, 8.946, 10.299], [5.366, 3.629, 8.336], [9.186, 6.603, 9.623], [2.837, 3.448, 8.895], [5.263, 7.604, 9.254], [8.251, 4.642, 6.054], [4.731, 4.571, 10.71], [8.142, 6.927, 12.095], [8.51, 8.172, 14.94], [6.03, 10.327, 8.459], [4.247, 4.987, 6.291], [6.224, 0.274, 10.003], [10.263, 1.562, 8.542], [2.558, 8.096, 10.046], [8.074, 7.434, 7.463], [4.642, 2.486, 6.037], [9.298, 1.867, 5.77], [9.106, 3.44, 5.332], [10.114, 9.605, 12.003], [2.879, 0.58, 5.944], [5.423, 1.198, 11.104], [1.95, 5.715, 11.669], [4.71, 0.629, 7.918], [7.489, 8.835, 5.349], [0.941, 8.787, 14.029], [4.408, 0.924, 6.328], [1.952, 8.968, 11.267], [1.13, 9.511, 12.564], [7.22, 0.104, 7.406], [0.642, 5.411, 16.058], [5.75, 8.758, 8.222], [9.016, 5.047, 7.444], [2.831, 7.26, 6.388], [1.468, 4.249, 11.126], [4.163, 8.328, 10.197], [1.318, 0.357, 6.324], [1.547, 7.996, 7.115], [1.632, 3.152, 10.005], [0.807, 6.475, 12.411], [2.267, 6.533, 10.271], [7.268, 7.373, 6.029], [4.265, 6.544, 6.711], [6.036, 7.268, 18.945], [5.257, 3.793, 6.723], [1.049, 0.831, 7.861], [6.216, 10.48, 16.379], [5.643, 7.14, 6.069], [7.098, 10.354, 5.794], [2.046, 1.716, 10.728], [6.934, 5.972, 16.495], [0.276, 7.023, 7.397], [9.028, 10.236, 10.943], [0.664, 3.815, 16.516], [0.268, 2.946, 9.184], [8.124, 0.929, 5.132], [8.039, 7.347, 10.566], [5.47, 5.152, 14.172], [0.356, 1.94, 22.438], [0.357, 7.194, 22.436], [5.609, 3.093, 22.859], [0.536, 8.485, 16.923], [0.235, 4.057, 18.522], [9.11, 8.344, 22.86], [9.108, 9.78, 21.332], [0.691, 0.84, 18.564], [9.275, 9.597, 19.17], [2.102, 8.342, 22.862], [7.356, 7.196, 22.441], [7.356, 0.69, 20.851], [3.856, 0.69, 20.849], [2.107, 4.529, 21.339], [5.607, 8.344, 22.868], [9.107, 5.902, 22.809], [5.289, 1.993, 18.87], [3.664, 8.712, 17.698], [3.844, 5.607, 17.75], [6.259, 4.136, 15.818], [3.886, 7.11, 18.916], [7.309, 8.856, 18.635], [7.278, 3.065, 14.573], [7.36, 3.416, 21.044], [3.857, 5.942, 20.854], [0.36, 5.933, 20.856], [4.326, 7.79, 14.839], [0.358, 3.407, 21.047], [3.856, 7.192, 22.44], [5.604, 0.652, 22.806], [2.106, 9.777, 21.331], [7.332, 0.608, 17.481], [0.357, 8.657, 21.037], [2.11, 5.9, 22.81], [5.608, 4.533, 21.335], [1.951, 7.269, 19.258], [3.901, 0.216, 18.546], [6.551, 8.895, 16.732], [5.606, 9.781, 21.336], [9.11, 4.531, 21.338], [7.249, 2.109, 18.822], [4.607, 3.381, 16.498], [8.986, 4.732, 19.291], [7.648, 1.371, 13.678], [8.571, 7.259, 18.333], [2.105, 3.089, 22.867], [7.34, 3.616, 17.566], [3.857, 3.415, 21.05], [9.384, 1.036, 14.451], [2.077, 4.251, 19.238], [3.928, 3.632, 18.342], [0.188, 5.94, 17.594], [9.106, 0.65, 22.804], [3.858, 8.664, 21.051], [0.356, 0.683, 20.852], [9.877, 5.692, 15.1], [6.598, 0.139, 14.819], [7.356, 5.943, 20.856], [6.047, 2.238, 12.18], [7.248, 5.624, 18.593], [9.107, 3.092, 22.864], [5.605, 5.902, 22.809], [5.633, 9.843, 19.297], [7.357, 1.946, 22.433], [0.181, 7.784, 18.698], [7.356, 8.664, 21.05], [2.105, 0.647, 22.803], [3.856, 1.942, 22.435], [4.704, 4.083, 12.643], [2.015, 9.957, 19.246], [5.625, 4.538, 19.288], [1.979, 6.151, 15.56], [2.592, 8.165, 15.907], [3.115, 0.962, 9.152], [1.82, 0.429, 12.974], [8.858, 6.776, 16.337], [3.226, 5.459, 12.651], [9.736, 2.264, 18.715], [8.082, 0.644, 11.845], [3.597, 6.066, 14.427], [2.533, 1.822, 18.342], [0.419, 0.635, 16.688], [10.43, 2.17, 15.668], [3.347, 2.654, 12.901], [9.96, 9.738, 15.42], [9.695, 7.047, 13.499], [6.337, 7.492, 15.059]]}, "structure_after_r2SCAN": {"cell_angstrom": [10.5, 10.5, 28.0], "elements": "O O O O O O Si O O O O Si O Si O O O O O O Si Si O O O Si O O Si Si O O Si O O O Si Si O O O Si O Si O Si O O O O O Si Si Si O O Si Si O Si O Si O Si O O O Si O O O Si O Hf Hf O O Hf O Hf Hf O O Hf O O Hf O O O O O Hf Hf Hf O O O O O O Hf O Hf O O O Hf O Hf O Hf Hf Hf O O Hf O O O O O O Hf O O O O O O O O Hf O O O Hf Hf O O Hf Hf O O O Lu Li O Li O O O Li O O Li O Lu Lu Lu", "tags": "0111001010010010101010111001010000101100101101000110011100100100110111011222112211222222211111112221222212221112211111212111122211211221212221111111111111111111", "positions_angstrom": [[5.513, 0.102, 5.445], [9.664, 0.609, 9.699], [4.494, 0.515, 16.555], [6.513, 6.981, 9.987], [1.048, 9.253, 6.209], [4.401, 6.578, 8.333], [4.35, 3.578, 9.532], [0.268, 1.223, 5.404], [4.161, 0.41, 11.808], [9.171, 1.807, 7.39], [7.974, 6.078, 5.276], [2.848, 1.354, 12.148], [6.774, 4.021, 6.254], [9.333, 6.546, 8.017], [4.482, 2.063, 10.047], [2.059, 8.61, 8.522], [8.251, 8.954, 10.244], [5.366, 3.629, 8.336], [9.18, 6.606, 9.616], [2.837, 3.448, 8.895], [5.246, 7.613, 9.253], [8.251, 4.642, 6.054], [4.71, 4.576, 10.706], [8.084, 6.95, 12.056], [8.343, 8.25, 14.836], [6.03, 10.327, 8.459], [4.247, 4.987, 6.291], [6.192, 0.264, 9.997], [10.263, 1.562, 8.542], [2.541, 8.105, 10.052], [8.074, 7.434, 7.463], [4.642, 2.486, 6.037], [9.298, 1.867, 5.77], [9.106, 3.44, 5.332], [10.073, 9.656, 11.939], [2.879, 0.58, 5.944], [5.391, 1.213, 11.074], [1.876, 5.729, 11.646], [4.71, 0.629, 7.918], [7.489, 8.835, 5.349], [0.81, 8.842, 13.982], [4.408, 0.924, 6.328], [1.921, 8.989, 11.255], [1.072, 9.555, 12.526], [7.22, 0.104, 7.406], [0.414, 5.477, 15.979], [5.75, 8.758, 8.222], [9.016, 5.047, 7.444], [2.831, 7.26, 6.388], [1.404, 4.268, 11.091], [4.147, 8.338, 10.197], [1.318, 0.357, 6.324], [1.547, 7.996, 7.115], [1.623, 3.162, 9.994], [0.715, 6.501, 12.351], [2.247, 6.544, 10.257], [7.268, 7.373, 6.029], [4.265, 6.544, 6.711], [5.786, 7.392, 18.838], [5.257, 3.793, 6.723], [1.049, 0.831, 7.861], [5.983, 10.561, 16.236], [5.643, 7.14, 6.069], [7.098, 10.354, 5.794], [2.031, 1.731, 10.721], [6.726, 6.075, 16.419], [0.276, 7.023, 7.397], [8.959, 10.256, 10.908], [0.478, 3.896, 16.444], [0.27, 2.951, 9.157], [8.124, 0.929, 5.132], [8.018, 7.358, 10.529], [5.371, 5.335, 14.114], [0.097, 2.068, 22.311], [0.098, 7.323, 22.309], [5.35, 3.222, 22.732], [0.296, 8.588, 16.824], [-0.022, 4.168, 18.437], [8.851, 8.473, 22.734], [8.848, 9.908, 21.205], [0.472, 0.974, 18.444], [9.017, 9.72, 19.044], [1.842, 8.471, 22.735], [7.097, 7.325, 22.314], [7.097, 0.819, 20.724], [3.597, 0.819, 20.722], [1.848, 4.658, 21.212], [5.348, 8.473, 22.742], [8.848, 6.031, 22.682], [5.04, 2.122, 18.73], [3.427, 8.83, 17.602], [3.541, 5.753, 17.608], [6.095, 4.23, 15.761], [3.637, 7.22, 18.814], [7.057, 8.962, 18.504], [7.018, 3.173, 14.422], [7.101, 3.545, 20.918], [3.598, 6.07, 20.727], [0.101, 6.062, 20.73], [4.101, 7.858, 14.756], [0.099, 3.536, 20.92], [3.597, 7.321, 22.314], [5.345, 0.781, 22.679], [1.846, 9.906, 21.204], [7.085, 0.703, 17.334], [0.098, 8.786, 20.911], [1.85, 6.029, 22.684], [5.349, 4.662, 21.208], [1.704, 7.392, 19.168], [3.665, 0.331, 18.402], [6.307, 8.98, 16.587], [5.347, 9.91, 21.21], [8.851, 4.66, 21.211], [6.996, 2.162, 18.718], [4.395, 3.538, 16.362], [8.738, 4.859, 19.176], [7.498, 1.47, 13.592], [8.324, 7.37, 18.232], [1.846, 3.218, 22.74], [7.106, 3.704, 17.496], [3.598, 3.544, 20.923], [9.232, 1.171, 14.361], [1.827, 4.359, 19.125], [3.671, 3.766, 18.196], [-0.051, 6.044, 17.49], [8.846, 0.778, 22.678], [3.598, 8.793, 20.925], [0.097, 0.812, 20.726], [9.627, 5.703, 15.031], [6.408, 0.246, 14.688], [7.096, 6.072, 20.73], [6.009, 2.306, 12.09], [7.002, 5.742, 18.501], [8.848, 3.221, 22.737], [5.346, 6.031, 22.682], [5.399, 9.985, 19.167], [7.098, 2.075, 22.307], [-0.063, 7.907, 18.606], [7.097, 8.793, 20.923], [1.846, 0.776, 22.676], [3.597, 2.071, 22.308], [4.671, 4.138, 12.65], [1.762, 10.078, 19.122], [5.342, 4.684, 19.154], [1.712, 6.236, 15.422], [2.369, 8.24, 15.819], [3.09, 0.964, 9.151], [1.781, 0.456, 12.952], [8.646, 6.876, 16.277], [3.147, 5.458, 12.618], [9.489, 2.368, 18.596], [7.984, 0.632, 11.804], [3.396, 6.105, 14.398], [2.312, 1.939, 18.183], [0.235, 0.738, 16.571], [10.354, 2.27, 15.537], [3.328, 2.685, 12.893], [9.756, 9.837, 15.328], [9.61, 7.098, 13.477], [6.128, 7.531, 14.921]]}, "run_times": ["melt and quench of 2 cells with the learned potential PET-MAD, 64 runs (160 atoms): 1,886 to 5,383 s each on 4 vCPUs (AMD EPYC, Intel Xeon).", "r²SCAN relaxation, 128 runs (160 atoms): 102 to 1,441 s each on 16 vCPUs (AMD EPYC, Intel Xeon).", "HSE06 single point, 4 runs (160 atoms): 375 to 519 s each on 16 vCPUs (AMD EPYC)."]}